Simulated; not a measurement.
{"property": "migration barrier, by several methods", "host": "BN", "host_structure": "zinc-blende", "defect": "interstitial He", "charge": 0, "unpaired_electrons": 0, "definition": "The highest point of the lowest path that was found on which the guest can travel without end in at least one direction, counted from the defect's lowest form (a form is a relaxed local minimum), at a fixed charge and spin. As for diffusion in equilibrium, the path needn't pass through that form, though a guest that starts there has to get out of it first. The guest may take a host atom's site while that atom stays beside it (within 3.3 Å for the lowest form, unless the path has a lower one, and about 4.7 Å on the way, or 0.3 Å more in the larger cell). It leaves out the energy to form the defect, and any trapping at others. That path is r²SCAN's, for travel in all three dimensions. Only this charge was tried. It needn't be the stable one at a given Fermi level.", "in_every_method": "The structures are r²SCAN's, in fixed supercells on the host's r²SCAN lattice, and the other methods' values are at those. A method shares the doubts of those that it builds on. There is no zero-point, thermal or spin–orbit term, and the two functionals have no added dispersion term. The values are for supercells with no spin polarisation, and a state with opposite moments on two parts of the defect can be lower.", "check_against_measurements": "Only the two functionals were set against measurements of anything like this defect. The search can miss a lower form or path, which no later method would mend, and a measured barrier can include trapping or be along a harder direction.", "methods": [{"method": "r²SCAN", "program": "dft", "how": "Plane-wave PAW DFT, on the host's r²SCAN lattice, with the supercell fixed and all atoms free. Forms were relaxed from many starts and joined by climbing-image elastic bands, in r²SCAN at 420 eV, in 128 sites with one mean-value k-point. The search then went on from its low forms and hops in 432 sites with the Γ point. In all it took 44 relaxations and 20 bands in r²SCAN. r²SCAN's barrier is from single points on the deciding structures, at 520 eV with one mean-value k-point. Those runs were made earlier, and aren't among the times below.", "known_error": "It missed 10 loosely measured barriers of interstitials, most in nitrides, by 0.43 eV on average (at worst 1.15 too low).", "barrier_eV": 2.39}, {"method": "HSE06", "program": "dft", "how": "r²SCAN's value, plus the change from r²SCAN to HSE06 in self-consistent single points, in 128 sites at 520 eV with one mean-value k-point.", "known_error": "With its own structures it did about as well as r²SCAN on those.", "barrier_eV": 2.4}, {"method": "RPA+ on r²SCAN's orbitals", "program": "dft", "how": "r²SCAN's value, plus the change from r²SCAN to exact exchange with random-phase correlation and a local short-range correction, evaluated once on r²SCAN's orbitals. That is for the whole cell of 128 sites at 500 eV, without the cores' correlation, at the one k-point (½, ½, 0).", "known_error": "It wasn't checked on this sort of defect, and was no nearer than r²SCAN to other guests' measured barriers. Another k-point moved its change by up to 0.24 eV in a test with a small gap, and by 0.03 or less in four others.", "barrier_eV": 2.39, "each_run_with_its_scf": ["12.6 minutes on 32 vCPUs, with 21 GiB", "12.6 minutes on 32 vCPUs, with 21 GiB"]}, {"method": "RPA+ on HSE06's orbitals", "program": "dft", "how": "HSE06's value, plus the change from HSE06 to exact exchange with random-phase correlation and a local short-range correction, evaluated once on HSE06's orbitals. That is for the whole cell of 128 sites at 500 eV, without the cores' correlation, at the one k-point (½, ½, 0).", "known_error": "It wasn't checked on this sort of defect, and was no nearer than r²SCAN to other guests' measured barriers. Other k-points moved its change by up to 0.05 eV in five hops in Si and Ge.", "barrier_eV": 2.4, "each_run_with_its_scf": ["14.2 minutes on 32 vCPUs, with 27 GiB", "15.3 minutes on 32 vCPUs, with 27 GiB"]}, {"method": "CCSD(T) embedded in RPA+", "program": "dft", "how": "The value in RPA+ on HSE06's orbitals, plus the change when coupled cluster with singles, doubles and perturbative triples replaces it for 58 electrons on and around 1 He, 7 B and 7 N, in the same cell and at the same k-point. It keeps about 8 to 11 virtual natural orbitals for each occupied one, with an MP2 correction for more. The rest of the crystal stays in RPA+.", "known_error": "It wasn't checked on this sort of defect, and was no nearer than r²SCAN to other guests' measured barriers. A larger region or more virtual orbitals moved it by up to 0.03 eV in five simple closed-shell hops.", "barrier_eV": 2.44, "each_run_with_its_scf_and_rpa": ["39.2 minutes on 32 vCPUs, with 36 GiB", "32.8 minutes on 32 vCPUs, with 36 GiB"]}], "warnings_in_those_runs": {"correlation_precision": "With these settings, the correlated method runs partly below double precision."}, "structures": {"about": "r²SCAN's places in the smaller cell, in Å, of the atoms near the change, at the minimum and then at the saddle, where like atoms are paired by nearness. The saddle needn't lie beside the minimum, so the arrows needn't show a single hop, and an atom's periodic image may be nearer to the guest than the place that is shown. A star marks CCSD(T)'s region.", "unit_cell_ang": [[3.61, 0.0, 0.0], [0.0, 3.61, 0.0], [0.0, 0.0, 3.61]], "supercell_ang": [[0.0, 7.219, 7.219], [7.219, 0.0, 7.219], [7.219, 7.219, 0.0]], "atoms": ["He* 0.00 0.00 0.00 → -0.54 -0.53 0.53", "B* -0.93 -0.93 -0.94 → -0.94 -0.93 -0.98", "B* 0.94 -0.93 0.93 → 0.98 -0.93 0.94", "B* -0.93 0.94 0.94 → -0.94 0.98 0.94", "N* -1.85 0.00 0.00 → -1.92 0.06 -0.06", "N* 0.00 -1.85 0.00 → 0.06 -1.92 -0.06", "B* 0.94 0.94 -0.93 → 0.89 0.89 -0.89", "N* 0.00 0.00 1.85 → 0.06 0.06 1.92", "N* 1.85 0.00 0.00 → 1.80 -0.01 0.01", "N* 0.00 1.85 0.00 → -0.01 1.81 0.01", "N* 0.00 0.00 -1.85 → -0.01 -0.01 -1.80", "N* -1.80 -1.80 1.80 → -1.77 -1.77 1.77", "B* -0.90 -2.72 0.90 → -0.88 -2.72 0.88", "B* -2.72 -0.90 0.90 → -2.72 -0.87 0.88", "B* -0.90 -0.90 2.72 → -0.88 -0.88 2.72", "N -1.82 -1.81 -1.82 → -1.82 -1.82 -1.83", "N -1.82 1.82 1.82 → -1.82 1.83 1.82", "N 1.81 -1.81 1.82 → 1.83 -1.82 1.82", "B 0.90 -2.72 -0.90 → 0.93 -2.76 -0.93", "B -2.72 0.90 -0.90 → -2.76 0.93 -0.93", "B 0.90 -0.90 -2.72 → 0.90 -0.91 -2.71", "B -0.90 0.90 -2.72 → -0.91 0.91 -2.71", "B 0.90 0.90 2.72 → 0.93 0.93 2.76", "B 2.72 0.90 0.90 → 2.71 0.91 0.91", "B 0.90 2.72 0.90 → 0.90 2.71 0.91", "B -0.90 2.72 -0.90 → -0.91 2.71 -0.90", "B 2.72 -0.90 -0.90 → 2.71 -0.91 -0.90", "N 1.80 -1.80 -1.80 → 1.82 -1.81 -1.82", "N 1.80 1.81 1.80 → 1.82 1.82 1.81", "N -1.81 1.81 -1.81 → -1.81 1.82 -1.82", "N 1.81 1.82 -1.82 → 1.79 1.80 -1.80"]}, "run_times": ["r²SCAN single point, in the DFT code, 2 runs (129 atoms): 7 to 8 s each on 16 vCPUs (AMD EPYC).", "HSE06 single point, in the DFT code, 2 runs (129 atoms): 38 to 43 s each on 16 vCPUs (AMD EPYC).", "RPA+ single point on r²SCAN's orbitals, in the DFT code, 2 runs (129 atoms): 755 to 757 s each on 32 vCPUs (AMD EPYC).", "RPA+ single point on HSE06's orbitals, in the DFT code, 2 runs (129 atoms): 853 to 921 s each on 32 vCPUs (AMD EPYC).", "CCSD(T) within RPA+ single point on HSE06's orbitals, in the DFT code, 2 runs (129 atoms): 1,971 to 2,352 s each on 32 vCPUs (AMD EPYC)."]}